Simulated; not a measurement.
{"formula": "Sr2Zn5Si", "space_group": "Cmcm", "property": "relaxed structure and formation energy", "method": {"name": "r²SCAN", "program": "dft", "known_error": "On alloys and other crystals with few anions or none in our tests, it missed measured formation enthalpies by 0.05 eV per atom and volumes by 1.5% on average. Its competing phases and elements may have used any of our builds. Put on one zero, their energies agreed within 0.13 meV per atom in nine of ten, but about one magnetic run in fifty ended in another state."}, "notes": ["A learned potential took the relaxation's first steps, and DFT finished it. No distortion of lower symmetry was looked for, except any that an order of spins or orbitals brings, so the crystal may be unstable against one.", "The hull is built from a list of measured and predicted phases of these elements, in the same method. Most of those were relaxed by a learned potential and then loosely by DFT, which in a few left the potential's cell as it was.", "The states at the Fermi level are averaged over about 0.1 eV.", "A label such as Sr1 counts that element's sites, in the structure's order.", "The formation energy is relative to fcc Sr (ferromagnetic in r²SCAN, unlike the real metal; the moments lower that metal by about 8 meV per Sr atom), hcp Zn and diamond Si.", "Our list of phases has no other structure of this formula, so none was compared."], "caution": "Some of these results are doubtful; see the notes after them.", "structure": {"cell": {"a": 4.593, "b": 16.314, "c": 8.945}, "sites": [["Sr", "4a", 0, 0, 0], ["Sr", "4c", 0, 0.2047, 0.25], ["Zn", "4c", 0, 0.4088, 0.25], ["Zn", "8f", 0, 0.1848, 0.6086], ["Zn", "8f", 0, 0.3505, 0.5184], ["Si", "4c", 0, 0.5622, 0.25]], "relaxed_in": "r²SCAN", "before_relaxation": {"source": "a calculated one from the Alexandria database", "space_group": "Cmcm", "cell": {"a": 4.655, "b": 16.45, "c": 9.004}, "sites": [["Sr", "4a", 0, 0, 0], ["Sr", "4c", 0, 0.2036, 0.25], ["Zn", "4c", 0, 0.4091, 0.25], ["Zn", "8f", 0, 0.1861, 0.6079], ["Zn", "8f", 0, 0.3509, 0.5202], ["Si", "4c", 0, 0.5611, 0.25]]}}, "values": {"formation_energy_eV_per_atom": -0.284, "energy_above_hull_meV_per_atom": 72, "cohesive_energy_eV_per_atom": 2.24, "band_gap_eV": 0.0, "states_at_fermi_level_per_eV_per_atom": 0.59, "unenhanced_sommerfeld_coefficient_mJ_per_K2_per_mol_of_atoms": 1.38, "density_g_per_cm3": 5.25, "volume_Å3_per_atom": 20.95, "magnetic_order": "ferromagnetic", "kind_of_order_is_decided_in_this_method": false, "net_moment_μB_per_formula_unit": 0.36, "dimensions_of_bonding": 3, "is_polar": false, "nearest_neighbours_Å": {"Zn–Si": 2.5, "Zn–Zn": 2.53, "Sr–Zn": 3.17}, "neighbours": {"Sr1": "10 Zn (2 at 3.17, 4 at 3.35 and 4 at 3.53 Å) and 4 Si at 3.36 Å", "Sr2": "13 Zn at 3.18 to 3.38 Å and 2 Si at 3.27 Å", "Zn1": "1 Si at 2.50 Å, 6 Zn (2 at 2.58 and 4 at 3.03 Å) and 5 Sr (1 at 3.33 and 4 at 3.53 Å)", "Zn2": "6 Zn at 2.53 to 3.03 Å and 4 Sr (1 at 3.17, 2 at 3.18 and 1 at 3.22 Å)", "Zn3": "1 Si at 2.51 Å, 4 Zn (1 at 2.58, 2 at 2.63 and 1 at 2.82 Å) and 5 Sr (2 at 3.22, 2 at 3.35 and 1 at 3.38 Å)", "Si": "3 Zn (1 at 2.50 and 2 at 2.51 Å) and 6 Sr (2 at 3.27 and 4 at 3.36 Å)"}, "lowest_mixture_of_other_formulas": [{"formula": "SrZn5", "space_group": "Pnma", "share_of_atoms": 0.5, "formation_energy_eV_per_atom": -0.26, "structure_is_from": "the Materials Project"}, {"formula": "SrZnSi", "space_group": "P6_3/mmc", "share_of_atoms": 0.375, "formation_energy_eV_per_atom": -0.519, "structure_is_from": "the Materials Project"}, {"formula": "SrZn2", "space_group": "Imma", "share_of_atoms": 0.125, "formation_energy_eV_per_atom": -0.246, "structure_is_from": "the Materials Project"}], "energy_above_that_mixture_meV_per_atom": 72}, "notes_on_the_results": {"notes": ["The magnetic order is undecided, since no order with opposed spins was tried. DFT often gives a metal weak moments that the real one lacks, so this one's may not be real."]}, "run_times": {"relaxation_and_ground_state": ["The learned potential PET-MAD, first guess at the structure, which DFT may not use (16 atoms): 12 s on 4 vCPUs (Intel Xeon).", "r²SCAN single point, 2 runs (16 atoms): 24 s (120 k-points, light settings) and 43 s (45 k-points, spin-polarised) on 4 vCPUs (Intel Xeon).", "r²SCAN single point, 3 runs (16 atoms, spin-polarised): from 10 s (120 k-points, light settings) to 28 s (270 k-points) on 16 vCPUs (AMD EPYC), summing to 50 s.", "r²SCAN relaxation (16 atoms, 144 k-points, spin-polarised, 5 steps): 36 s on 16 vCPUs (Intel Xeon).", "r²SCAN single point with band energies (16 atoms, 270 k-points, bands at 142 k-points, spin-polarised): 65 s on 16 vCPUs (AMD EPYC).", "Together these used 46 vCPU-minutes."]}}